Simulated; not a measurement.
{"material": "amorphous B₀.₉Sc₀.₁O₁.₂₉N₀.₁₄ on 4H-SiC", "family": "amorphous insulators on GaN and silicon carbide", "design": {"channel": "4H-SiC", "host": "B", "guest": "Sc", "share": 0.1, "nitrogen": 0.1}, "what": "one cell of amorphous B₀.₉Sc₀.₁O₁.₂₉N₀.₁₄", "formula": "Sc5B49N8O69", "method": "Quenched from the melt with the learned potential PET-MAD, which also gave the vibrations, and relaxed with its cell in r²SCAN (our DFT code). The gap with vibrations is from one snapshot, so its difference from the gap at rest is noisy. A gap is at Γ. It passes over one filled level for every 20 anions, and up to as many empty ones that are spread over fewer than ten atoms. The optical permittivity is from r²SCAN in VASP.", "check_against_measurements": {"summary": "Barriers for holes were compared with 18 photoemission values from three groups, mostly of simple oxides on GaN. A change of insulator within one group's values was 0.63 eV off, against 1.03 eV for predicting no change, but among the metal oxides alone it was hardly better than predicting no change. Barriers for electrons failed the same check (1.6 eV off, no better than no change), and oxynitrides, the interface's own dipole and the other properties are unchecked.", "properties": {"barrier for holes": {"bar": "missed, with an error in a change of 0.63 eV, where 0.5 was allowed and predicting no change gives 1.03", "least_change_taken_as_resolved": "0.65 eV"}}, "failed": {"barrier for electrons": "an error in a change of 1.63 eV, against a bar of 0.50 and 1.60 for predicting no change"}}, "known_limit": "Against 12 measured cases on GaN and SiC, ten of this method's conduction edges were within about 0.8 eV, as often high as low. MgO's was about 3 eV too low, and that of an oxide of Al and Ti 1.5 eV too high. So a change in the barrier for electrons between insulators was no better than predicting none.", "caveats": ["By our own rule, a cell is partly crystallised if its cations' strongest Bragg peak is over half a perfect crystal's. Glassy ones have 0.15 to 0.4 of it, and some lie between.", "The hybrid's gaps of these glasses can miss those of real films by about 2 eV either way. Silica's is 9.9 eV against a measured 8.9 (Afanas'ev and Stesmans, 2000), and MgO's barriers on GaN are 2.3 eV for holes and 0.1 for electrons, against a measured 1.2 and 2.8 (Supardan and colleagues, 2019)."], "quench_ps": 14.4, "partly_crystallised": false, "density_g_cm3": 1.841, "optical_permittivity_zz": 2.218, "gap_ev": {"r2scan": 5.069, "hse06": 6.044, "dielectric_dependent_pbe0": 8.51, "dielectric_dependent_pbe0_with_vibrations": 8.427}, "cations": {"B": {"anions_around": 2.959, "median_bond_angstrom": 1.373}, "Sc": {"anions_around": 5.4, "median_bond_angstrom": 2.087}}, "largest_force_left_ev_angstrom": 0.046, "structure_from_learned_potential": {"lattice_angstrom": [[12.142, 0.0, 0.0], [0.0, 12.142, 0.0], [0.0, 0.0, 12.142]], "sites_fractional": [["B", 0.5789, 0.6738, 0.5904], ["B", 0.9206, 0.4026, 0.7492], ["B", 0.9257, 0.0177, 0.6876], ["O", 0.0149, 0.9724, 0.1457], ["O", 0.1533, 0.3717, 0.6322], ["B", 0.9197, 0.7238, 0.5566], ["B", 0.2497, 0.8086, 0.6359], ["B", 0.2822, 0.6958, 0.4665], ["B", 0.7476, 0.1319, 0.3862], ["O", 0.5149, 0.5212, 0.2693], ["O", 0.0826, 0.6579, 0.2004], ["B", 0.1098, 0.6165, 0.5584], ["O", 0.5012, 0.2342, 0.8975], ["N", 0.5964, 0.9538, 0.6795], ["O", 0.8222, 0.6665, 0.8572], ["N", 0.7205, 0.7951, 0.7438], ["O", 0.1922, 0.0192, 0.4236], ["O", 0.3106, 0.7384, 0.6954], ["B", 0.4754, 0.6988, 0.4325], ["O", 0.1924, 0.8942, 0.685], ["B", 0.1945, 0.7043, 0.9623], ["O", 0.1675, 0.1807, 0.7712], ["B", 0.5008, 0.3345, 0.8359], ["O", 0.7467, 0.4241, 0.3097], ["O", 0.2814, 0.7278, 0.035], ["B", 0.6517, 0.0515, 0.2112], ["O", 0.8934, 0.534, 0.9762], ["O", 0.1515, 0.4156, 0.1843], ["O", 0.3187, 0.1603, 0.8767], ["B", 0.4681, 0.4272, 0.246], ["O", 0.387, 0.6565, 0.487], ["O", 0.1568, 0.8387, 0.1331], ["O", 0.9857, 0.3298, 0.8083], ["B", 0.6585, 0.6707, 0.022], ["O", 0.0747, 0.8767, 0.3609], ["O", 0.4034, 0.3911, 0.8299], ["B", 0.8226, 0.8346, 0.6988], ["B", 0.3626, 0.7715, 0.2915], ["O", 0.7224, 0.236, 0.3502], ["O", 0.6547, 0.0743, 0.9117], ["B", 0.8645, 0.5647, 0.8727], ["B", 0.2513, 0.4189, 0.2193], ["O", 0.904, 0.1229, 0.648], ["O", 0.2657, 0.4923, 0.7397], ["B", 0.1162, 0.9503, 0.1017], ["B", 0.5712, 0.0145, 0.9486], ["O", 0.5971, 0.3556, 0.7902], ["O", 0.5856, 0.1345, 0.1703], ["O", 0.5762, 0.6795, 0.4764], ["B", 0.1782, 0.4699, 0.673], ["B", 0.6559, 0.4893, 0.5915], ["B", 0.6172, 0.8421, 0.693], ["O", 0.461, 0.0498, 0.9449], ["B", 0.9795, 0.6098, 0.2256], ["Sc", 0.6749, 0.5481, 0.2342], ["B", 0.3167, 0.7018, 0.8025], ["O", 0.0136, 0.4002, 0.0472], ["B", 0.766, 0.3389, 0.374], ["O", 0.8645, 0.905, 0.2509], ["O", 0.8188, 0.2681, 0.8844], ["B", 0.4906, 0.3719, 0.5813], ["O", 0.4219, 0.4387, 0.6396], ["O", 0.0897, 0.7001, 0.004], ["B", 0.1099, 0.9447, 0.4419], ["O", 0.8774, 0.4983, 0.782], ["O", 0.3511, 0.1976, 0.6868], ["B", 0.4289, 0.148, 0.907], ["O", 0.0292, 0.9914, 0.7244], ["B", 0.2065, 0.1123, 0.4876], ["B", 0.2785, 0.181, 0.77], ["O", 0.1207, 0.1602, 0.5366], ["B", 0.836, 0.3988, 0.5588], ["B", 0.0967, 0.9401, 0.649], ["O", 0.8382, 0.3409, 0.465], ["O", 0.0255, 0.6877, 0.5268], ["O", 0.6152, 0.5816, 0.6415], ["Sc", 0.1004, 0.7248, 0.3657], ["O", 0.9284, 0.534, 0.165], ["N", 0.5082, 0.3258, 0.2104], ["O", 0.2147, 0.692, 0.8553], ["O", 0.0583, 0.935, 0.5435], ["B", 0.9457, 0.8882, 0.1752], ["O", 0.2432, 0.7934, 0.5241], ["O", 0.8404, 0.7194, 0.4777], ["O", 0.7968, 0.1113, 0.4859], ["O", 0.9457, 0.6429, 0.3298], ["O", 0.4636, 0.7618, 0.3378], ["O", 0.3435, 0.4289, 0.2585], ["B", 0.9276, 0.2522, 0.8801], ["B", 0.8385, 0.6761, 0.372], ["O", 0.1064, 0.5591, 0.6508], ["O", 0.678, 0.7664, 0.0816], ["B", 0.7963, 0.1305, 0.596], ["B", 0.2677, 0.7976, 0.1183], ["B", 0.3655, 0.4402, 0.7363], ["O", 0.9121, 0.3668, 0.6397], ["O", 0.9881, 0.1718, 0.924], ["O", 0.2717, 0.7274, 0.3439], ["B", 0.368, 0.2087, 0.5741], ["B", 0.5207, 0.6812, 0.8703], ["O", 0.3129, 0.1522, 0.4957], ["O", 0.5818, 0.9095, 0.9908], ["O", 0.5476, 0.7642, 0.6487], ["O", 0.6657, 0.5743, 0.0726], ["O", 0.9045, 0.7669, 0.6572], ["O", 0.7518, 0.6685, 0.3099], ["N", 0.7197, 0.0462, 0.3095], ["Sc", 0.6799, 0.2129, 0.8304], ["Sc", 0.144, 0.148, 0.9454], ["O", 0.1733, 0.0119, 0.0348], ["B", 0.7222, 0.7127, 0.8287], ["B", 0.5526, 0.2335, 0.1974], ["O", 0.1901, 0.6121, 0.4761], ["N", 0.7022, 0.1443, 0.6657], ["B", 0.1084, 0.3565, 0.0875], ["O", 0.594, 0.405, 0.5501], ["N", 0.6815, 0.9488, 0.1606], ["B", 0.7652, 0.9526, 0.2472], ["O", 0.961, 0.7869, 0.1292], ["B", 0.6475, 0.8745, 0.0737], ["B", 0.0662, 0.7415, 0.1088], ["B", 0.6461, 0.047, 0.6726], ["O", 0.7679, 0.4838, 0.5825], ["N", 0.4183, 0.6782, 0.8497], ["B", 0.9473, 0.4901, 0.0604], ["N", 0.6299, 0.6826, 0.9003], ["O", 0.4543, 0.2732, 0.541], ["O", 0.1649, 0.2737, 0.05], ["O", 0.8399, 0.9462, 0.6912], ["O", 0.3488, 0.8203, 0.1909], ["Sc", 0.0601, 0.2439, 0.6548]]}, "structure_after_r2scan": {"lattice_angstrom": [[12.458, -0.256, 0.197], [-0.256, 12.2, 0.168], [0.197, 0.168, 11.701]], "sites_fractional": [["B", 0.5862, 0.6741, 0.5673], ["B", 0.9209, 0.4041, 0.7383], ["B", 0.9321, 0.0196, 0.6961], ["O", 0.002, 0.9765, 0.1496], ["O", 0.1603, 0.3808, 0.6216], ["B", 0.9223, 0.7158, 0.569], ["B", 0.2516, 0.826, 0.639], ["B", 0.2739, 0.7029, 0.468], ["B", 0.748, 0.1165, 0.3963], ["O", 0.5165, 0.4925, 0.2805], ["O", 0.0832, 0.6695, 0.1999], ["B", 0.11, 0.6144, 0.5708], ["O", 0.4966, 0.2195, 0.8835], ["N", 0.6035, 0.9475, 0.6856], ["O", 0.8106, 0.6531, 0.856], ["N", 0.7243, 0.7889, 0.7388], ["O", 0.1861, 0.0258, 0.4126], ["O", 0.3291, 0.7769, 0.6966], ["B", 0.4625, 0.7068, 0.4232], ["O", 0.1924, 0.9069, 0.6891], ["B", 0.1969, 0.7271, 0.9549], ["O", 0.1704, 0.1959, 0.7704], ["B", 0.5047, 0.3254, 0.8277], ["O", 0.7435, 0.4006, 0.2913], ["O", 0.2776, 0.7686, 0.0242], ["B", 0.6383, 0.0294, 0.2342], ["O", 0.903, 0.5325, 0.9687], ["O", 0.1699, 0.4389, 0.1798], ["O", 0.3165, 0.1466, 0.8678], ["B", 0.465, 0.3992, 0.2636], ["O", 0.3761, 0.6689, 0.4886], ["O", 0.1474, 0.8562, 0.134], ["O", 0.9817, 0.3335, 0.8009], ["B", 0.6492, 0.6627, 0.0248], ["O", 0.0678, 0.8774, 0.3635], ["O", 0.4116, 0.382, 0.8224], ["B", 0.8281, 0.8334, 0.7024], ["B", 0.3513, 0.7903, 0.2869], ["O", 0.7168, 0.2176, 0.3595], ["O", 0.6432, 0.0727, 0.932], ["B", 0.8622, 0.559, 0.8664], ["B", 0.2585, 0.4193, 0.2268], ["O", 0.9119, 0.1246, 0.6557], ["O", 0.2775, 0.4859, 0.739], ["B", 0.1053, 0.9663, 0.1112], ["B", 0.5577, 0.0068, 0.9595], ["O", 0.604, 0.351, 0.7903], ["O", 0.5608, 0.1017, 0.2081], ["O", 0.5612, 0.6765, 0.4533], ["B", 0.1889, 0.4717, 0.6752], ["B", 0.6643, 0.4891, 0.5719], ["B", 0.6273, 0.837, 0.687], ["O", 0.4511, 0.036, 0.94], ["B", 0.9851, 0.6113, 0.2261], ["Sc", 0.6716, 0.5308, 0.2394], ["B", 0.3277, 0.718, 0.7984], ["O", 0.0432, 0.4272, 0.0321], ["B", 0.7639, 0.3215, 0.3655], ["O", 0.8508, 0.8912, 0.2505], ["O", 0.8213, 0.2619, 0.8923], ["B", 0.4929, 0.3789, 0.5634], ["O", 0.4312, 0.4444, 0.6282], ["O", 0.0933, 0.7181, 0.9975], ["B", 0.1054, 0.9494, 0.4402], ["O", 0.8744, 0.4954, 0.7714], ["O", 0.3464, 0.1996, 0.6719], ["B", 0.4231, 0.1335, 0.8976], ["O", 0.0323, 0.9969, 0.7346], ["B", 0.2057, 0.1191, 0.4747], ["B", 0.2775, 0.182, 0.7627], ["O", 0.1254, 0.1684, 0.5283], ["B", 0.8401, 0.3937, 0.5442], ["B", 0.0977, 0.9474, 0.656], ["O", 0.8413, 0.3336, 0.4505], ["O", 0.0229, 0.6752, 0.5404], ["O", 0.6335, 0.586, 0.6142], ["Sc", 0.0964, 0.7274, 0.3715], ["O", 0.9412, 0.5348, 0.1619], ["N", 0.4949, 0.2962, 0.2318], ["O", 0.2243, 0.6997, 0.8488], ["O", 0.059, 0.9405, 0.5489], ["B", 0.9361, 0.8856, 0.1763], ["O", 0.2315, 0.7958, 0.5294], ["O", 0.8459, 0.7082, 0.4891], ["O", 0.8069, 0.102, 0.4927], ["O", 0.9486, 0.637, 0.3351], ["O", 0.4507, 0.7748, 0.327], ["O", 0.3426, 0.4067, 0.2778], ["B", 0.9282, 0.2565, 0.8848], ["B", 0.8433, 0.6594, 0.3831], ["O", 0.1183, 0.5602, 0.6695], ["O", 0.6574, 0.7555, 0.0903], ["B", 0.8064, 0.126, 0.6053], ["B", 0.2585, 0.8296, 0.1145], ["B", 0.3748, 0.4381, 0.7299], ["O", 0.9181, 0.3705, 0.6246], ["O", 0.9931, 0.1872, 0.9361], ["O", 0.2634, 0.7377, 0.3426], ["B", 0.3649, 0.216, 0.5555], ["B", 0.5191, 0.681, 0.8683], ["O", 0.3112, 0.1587, 0.4761], ["O", 0.5635, 0.9025, 0.0066], ["O", 0.5644, 0.764, 0.628], ["O", 0.6654, 0.5656, 0.0733], ["O", 0.9115, 0.7691, 0.667], ["O", 0.7572, 0.6378, 0.3274], ["N", 0.7165, 0.0284, 0.3244], ["Sc", 0.6805, 0.2103, 0.8431], ["Sc", 0.1455, 0.1683, 0.9515], ["O", 0.1673, 0.0381, 0.0532], ["B", 0.7184, 0.7025, 0.8245], ["B", 0.533, 0.2018, 0.2267], ["O", 0.1851, 0.6149, 0.48], ["N", 0.714, 0.1382, 0.6787], ["B", 0.1294, 0.3826, 0.0796], ["O", 0.5974, 0.4077, 0.5326], ["N", 0.667, 0.9318, 0.177], ["B", 0.7552, 0.9386, 0.2556], ["O", 0.9597, 0.7888, 0.1275], ["B", 0.6295, 0.8632, 0.0871], ["B", 0.0657, 0.7551, 0.1066], ["B", 0.6555, 0.0408, 0.6822], ["O", 0.7725, 0.4742, 0.5686], ["N", 0.4204, 0.6778, 0.8435], ["B", 0.9649, 0.4995, 0.0522], ["N", 0.6242, 0.6771, 0.8995], ["O", 0.45, 0.2844, 0.5199], ["O", 0.181, 0.298, 0.0444], ["O", 0.8484, 0.9449, 0.6987], ["O", 0.3346, 0.8527, 0.1909], ["Sc", 0.0659, 0.2519, 0.6493]]}, "run_times": ["r²SCAN and HSE06 on the channel's crystal in our DFT code (8 atoms): 8 s on 16 vCPUs (Intel Xeon).", "melt, quench and vibrations of the glass with PET-MAD, 6 runs (131 atoms): 1,774 to 3,692 s each on 4 vCPUs (AMD EPYC, Intel Xeon).", "r²SCAN relaxation of the glass in our DFT code, 6 runs (131 atoms): 337 to 833 s each on 16 vCPUs (AMD EPYC, Intel Xeon).", "levels of the glass in our DFT code, once with HSE06 and twice with dielectric-dependent PBE0, 6 runs (131 atoms): 321 to 393 s each on 16 vCPUs (AMD EPYC, Intel Xeon).", "melt and quench of the insulator on the channel with PET-MAD, 10 runs (301 atoms): 750 to 4,580 s each on 16 vCPUs (AMD EPYC, Intel Xeon).", "r²SCAN relaxation of the stack in our DFT code, 10 runs (397 atoms): 184 to 503 s each on 16 vCPUs (AMD EPYC, Intel Xeon)."]}